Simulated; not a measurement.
{"formula": "VCrC", "space_group": "P3m1", "property": "Bader charges", "method": {"name": "r²SCAN, with Bader's analysis of the density", "program": "our DFT code", "known_error": "In our tests on over 100 crystals, our DFT code's and VASP's mean charges of an element differed by 0.01 e in the median, and by about 0.3 e at most, in perchlorates, where our DFT code's match a calculation with all the electrons."}, "notes": ["A Bader charge is not an oxidation state: in a salt it's usually smaller, and in an alloy it also counts how the atoms share the space.", "Our own script averages the atoms' charges, and gives any maximum of the density on a bond between two like atoms of a non-metal or metalloid to those atoms.", "Electrons between the atoms, as in an electride, count as an atom's unless the density has a maximum there.", "The remaining notes are on the crystal's structure and ground state.", "r²SCAN puts the magnetic metals Cr, Fe and Co too low in energy beside many of their compounds, so one that has been made can seem unstable, most of all where that element is among its competing phases.", "r²SCAN can give a metal moments that are too large, or that the real one lacks, and can choose the wrong order."], "caution": "The crystal's structure or ground state is in some doubt; see the notes after the results.", "structure": {"cell": {"a": 2.857, "c": 4.352}, "sites": [["V", "1a", 0, 0, 0], ["Cr", "1b", "1/3", "2/3", 0.4933], ["C", "1c", "2/3", "1/3", 0.7383]], "relaxed_in": "r²SCAN", "starting_structure": "a calculated one from the Alexandria database"}, "values": {"mean_charges_e": {"V": 1.05, "Cr": 0.59, "C": -1.64}, "mean_basin_volumes_Å3": {"V": 9.9, "Cr": 11.1, "C": 9.7}}, "ground_state": {"method": "r²SCAN", "program": "our DFT code", "energy_above_hull_meV_per_atom": 155, "magnetic_order": "antiferromagnetic"}, "notes_on_the_results": {"notes": ["The remaining notes are on the crystal's structure and ground state.", "Another structure of this formula, one from the Materials Project in space group P2_12_12, lies 26 meV per atom below the crystal.", "In its magnetic order, a distortion strains the crystal by up to 0.3%, which is averaged out in the structure that is given."]}, "run_times": {"this_property": ["Our DFT code, r²SCAN single point with Bader charges (6 atoms, 4,500 k-points, spin-polarised): 98 s on 16 vCPUs (AMD EPYC)."]}}